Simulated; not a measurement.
{"series": "Liners between two crystals of Ti-terminated C49 TiSi2(010)", "what_changes": "the liner, which is one sheet, a film of about 1 nm, or a few such films", "about": "These values are gathered from the members' own records, and the series may have further members that aren't given here. A pair of members is compared in the methods that have both. The methods disagree on it if two put it in opposite orders, each by more than any stated margin, and it's otherwise too close to tell if one is within that margin. Signs are counted likewise. A percentage is null where the mean size is within the margin. Agreement between methods doesn't show that they're right.", "quantities": [{"quantity": "the specific resistance at 300 K, in fΩ m²", "methods_and_checks": ["Landauer transmission at zero bias between perfect leads, by plane-wave DFT, with every method on one structure. The value is 1/G − (1/G₁ + 1/G₂)/2, where G₁ and G₂ are the ballistic conductances of the two leads alone. This method missed its lab check. On sharp joins of 27 pairs of elemental metals, the main method differed from the resistances measured in cold, mostly sputtered multilayers by a factor of 1.8 on average, with 16 too high, and several off by over threefold. A magnet counted by a quarter of the sum of its two spins' resistances. Without the 4 pairs that mix most in those samples the mean factor was 1.6. Where two pairs' measurements differ by over 75%, it ordered them rightly 83% of the time. Through a layer of h-BN it was many orders of magnitude under the one measurement, whose transferred sheet may not have been in clean contact. We found no usable measurement for a conducting liner, a residue or a compound's join."], "members": [{"member": "4 atomic planes of Ru(0001)", "note": "6:12:6 cells of TiSi2:Ru:TiSi2, with their closest rows 13° apart and strains of up to 2.4%.", "r²SCAN": 11.4, "PBEsol": 10.7, "LAK": 11.7}, {"member": "7 atomic planes of N-terminated TiN(111)", "note": "3:5:3 cells of TiSi2:TiN:TiSi2, with their closest rows of metal or Si atoms 0° apart and strains of up to 2.2%. The given form has 3 atoms added to each lead's perfect face. That takes diffusion, so a real interface needn't reach it. ", "r²SCAN": 9.5, "PBEsol": 9.08, "LAK": 9.38}, {"member": "7 atomic planes of Ta-terminated rock-salt TaN(111)", "note": "8:12:8 cells of TiSi2:TaN:TiSi2, with their closest rows of metal or Si atoms 11° apart and strains of up to 2.9%. In r²SCAN, PBEsol and LAK: a crystal's potential in the slab strays from its bulk's by over 0.15 eV somewhere, so the slab may be too short. These values are for the TaN's ideal Ta face. The lowest form that we found with N moved out from beneath such a face (5 N at the lower face and 5 N at the upper face, where each plane has 12 sites) is 0.53 J/m² lower in r²SCAN (6% of the two interfaces' summed works). Its resistance in fΩ m² is 15.6 in r²SCAN, 14.4 in PBEsol and 16.1 in LAK.", "r²SCAN": 14.5, "PBEsol": 13.8, "LAK": 14.8}], "agreement": {"margin": 0.02, "all methods": {"on_each_member's_sign": {"agree": 3, "disagree": 0}, "on_each_pair's_order": {"agree": 3, "disagree": 0}}, "PBEsol against r²SCAN": {"on_each_member's_sign": {"agree": 3, "disagree": 0}, "on_each_pair's_order": {"agree": 3, "disagree": 0}, "mean_difference": -0.607, "mean_absolute_difference_as_percent_of_the_mean_size": 5.1, "mean_absolute_difference_in_changes_between_members_as_percent_of_their_mean_size": 5.6}, "LAK against r²SCAN": {"on_each_member's_sign": {"agree": 3, "disagree": 0}, "on_each_pair's_order": {"agree": 3, "disagree": 0}, "mean_difference": 0.16, "mean_absolute_difference_as_percent_of_the_mean_size": 2.0, "mean_absolute_difference_in_changes_between_members_as_percent_of_their_mean_size": 8.4}}}, {"quantity": "the work of adhesion (the least, where several interfaces were parted), in J/m²", "methods_and_checks": ["Plane-wave DFT, at 0 K, with the other methods as single points. Works of adhesion missed our lab check, on 12 similar pairs, nearly all with Cu. Clean cells at 0 K differed from the measurements, most of which were made hot, by 99% of their size on average (10 too high)."], "members": [{"member": "4 atomic planes of Ru(0001)", "note": "6:12:6 cells of TiSi2:Ru:TiSi2, with their closest rows 13° apart and strains of up to 2.4%.", "r²SCAN": 3.94, "PBEsol": 4.28, "RPBE": 3.36}, {"member": "7 atomic planes of N-terminated TiN(111)", "note": "3:5:3 cells of TiSi2:TiN:TiSi2, with their closest rows of metal or Si atoms 0° apart and strains of up to 2.2%. The given form has 3 atoms added to each lead's perfect face. That takes diffusion, so a real interface needn't reach it. ", "r²SCAN": 3.79, "PBEsol": 4.63, "RPBE": 3.17}, {"member": "7 atomic planes of Ta-terminated rock-salt TaN(111)", "note": "8:12:8 cells of TiSi2:TaN:TiSi2, with their closest rows of metal or Si atoms 11° apart and strains of up to 2.9%. These values are for the TaN's ideal Ta face. The lowest form that we found with N moved out from beneath such a face (5 N at the lower face and 5 N at the upper face, where each plane has 12 sites) is 0.53 J/m² lower in r²SCAN (6% of the two interfaces' summed works). Parting that form where it has such N takes 2.78 and 2.69 J/m² in r²SCAN, counted to bare TaN that keeps the moved N, and not to the ideal bare face, which mostly lies higher.", "r²SCAN": 4.08, "PBEsol": 4.34, "RPBE": 3.59}], "agreement": {"margin": 0.05, "all methods": {"on_each_member's_sign": {"agree": 3, "disagree": 0}, "on_each_pair's_order": {"agree": 1, "disagree": 2}}, "PBEsol against r²SCAN": {"on_each_member's_sign": {"agree": 3, "disagree": 0}, "on_each_pair's_order": {"agree": 1, "disagree": 2}, "mean_difference": 0.48, "mean_absolute_difference_as_percent_of_the_mean_size": 12.2, "mean_absolute_difference_in_changes_between_members_as_percent_of_their_mean_size": 200.0}, "RPBE against r²SCAN": {"on_each_member's_sign": {"agree": 3, "disagree": 0}, "on_each_pair's_order": {"agree": 3, "disagree": 0}, "mean_difference": -0.563, "mean_absolute_difference_as_percent_of_the_mean_size": 14.3, "mean_absolute_difference_in_changes_between_members_as_percent_of_their_mean_size": 44.8}}}]}